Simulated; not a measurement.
{"formula": "AuScS2", "space_group": "R3m", "property": "band gap under pressure", "method": {"name": "r²SCAN, from cells of slightly less and more volume with the shape and atoms relaxed, at 0 K", "program": "dft", "known_error": "In our tests of r²SCAN on nine mostly stiff crystals without moments, the gap's dE/d ln V was on average 1.0 eV from the measured one and its dE/dP 7 meV per GPa, though a soft crystal's error per GPa can be many times that."}, "notes": ["The slopes leave out spin–orbit coupling, which can change them."], "caution": "Some of these results are doubtful; see the notes after them.", "values": {"gap_slope_with_pressure_meV_per_GPa": -38.4, "gap_slope_with_log_volume_eV": 2.98, "least_direct_gap_slope_with_log_volume_eV": null, "hydrostatic_bulk_modulus_GPa": 77.5}, "structure": {"cell": {"a": 3.737, "c": 20.407}, "sites": [["Au", "3a", 0, 0, 0], ["Sc", "3a", 0, 0, 0.1524], ["S", "3a", 0, 0, 0.4129], ["S", "3a", 0, 0, 0.886]], "relaxed_in": "r²SCAN", "starting_structure": "a guess, made by putting other elements into another crystal's structure, and relaxing or resizing it with learned potentials"}, "ground_state": {"method": "r²SCAN", "program": "dft", "energy_above_hull_meV_per_atom": 162, "band_gap_eV": 0.87, "band_gap_with_spin_orbit_eV": 0.8, "magnetic_order": "none"}, "notes_on_the_results": {"notes": ["With 2% less and more volume (steps of 0.02 in ln V), and the shape and atoms relaxed, the pressure changes by +1.62 and −1.49 GPa, which is a bulk modulus of 77.5 GPa. Each 1% of volume changes a by 0.44% and c by 0.13%.", "The r²SCAN gap changes by −61 meV when squeezed and by +58 meV when stretched, so dE/d ln V is 2.98 eV and dE/dP is −38.4 meV per GPa.", "The least direct gap changes by −18 meV when squeezed and by +10 meV when stretched. Those make no single slope. The squeezed side alone gives a dE/d ln V of 0.89 eV and the stretched side 0.49, and neither counts as a result.", "A small strain leads to a lower energy, so the structure may be unstable, and these results are for it with its symmetry kept.", "The remaining notes are on the crystal's structure and ground state.", "Learned potentials relaxed some other structures of this formula and put them higher, and DFT didn't calculate them, so one may still be lower.", "At its size, the gap in r²SCAN is typically 20 to 40% too narrow, by our tests, and can be under half the real one."]}, "run_times": {"this_property": ["r²SCAN relaxation in a fixed cell, 5 runs (4 atoms, 500 k-points): from 9 s (1 step) to 16 s (4 steps) on 4 vCPUs (AMD EPYC), summing to 57 s.", "r²SCAN single point with band energies, 3 runs (4 atoms, bands at 35 k-points): from 7 s (338 k-points) to 7 s (256 k-points) on 4 vCPUs (AMD EPYC), summing to 21 s.", "Together these used 5.2 vCPU-minutes."]}}